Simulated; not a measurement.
{"formula": "ZrAgAu", "space_group": "P-6m2", "property": "Mössbauer parameters", "of": {"nucleus": "197Au"}, "method": {"name": "r²SCAN", "program": "dft", "known_error": "Those of linear gold(I) were 11 to 38% too small, and those of square-planar gold(III) up to 1.9 mm/s off, most of all where the measured one is near zero."}, "notes": ["Spin–orbit coupling is left out, which can move the gradients at and beside Au. In our tests it moved some heavy elements' by next to nothing, and Bi's in Bi₂Se₃ by over half.", "The line was fitted to shifts from −1.47 to +2.45 mm/s, so one outside that range may be further off."], "structure": {"cell": {"a": 4.724, "c": 2.874}, "sites": [["Zr", "1a", 0, 0, 0], ["Ag", "1d", "1/3", "2/3", 0.5], ["Au", "1f", "2/3", "1/3", 0.5]], "relaxed_in": "r²SCAN", "starting_structure": "a calculated one from the Alexandria database"}, "values": {"sites": {"Au": {"isomer_shift_mm_per_s": null, "quadrupole_splitting_mm_per_s": 1.83, "Vzz_1e21_V_per_m2": 17.2, "asymmetry": 0, "Vzz_axis": "along c (towards a neighbouring Au)"}}}, "ground_state": {"method": "r²SCAN", "program": "dft", "energy_above_hull_meV_per_atom": 65, "magnetic_order": "none"}, "notes_on_the_results": {"notes": ["The parameters are for atoms at rest. Velocities are for the γ ray of 77.3 keV. The splitting has the sign of eQVzz, for the ground level's tabulated quadrupole moment Q of +547 mb (Stone, IAEA, INDC(NDS)-0833, 2021).", "At Au the isomer shift comes out as +3.35 mm/s.", "By Löwdin's projections in the DFT code, Au's d orbitals hold 9.62 electrons, and dxy + dx²−y² − (dxz + dyz)/2 − dz² is −0.04, with z along the axis of Vzz. These counts move charge from anions to cations, so they compare only between sites with like neighbours, and to about 0.03 electron. A positive imbalance makes Vzz more positive, but uneven p orbitals, which aren't counted, often outweigh it.", "The isomer shift is against a source in Pt, from the density at the nucleus by a straight line that is fitted to the measured shifts of 12 sites. It misses those by nearly a fifth of their range, so the shift isn't given as a value."]}, "run_times": {"this_property": ["r²SCAN single point with electric field gradients (3 atoms, 22,464 k-points): 2.3 min on 4 vCPUs (Intel Xeon).", "r²SCAN single point with electric field gradients on a coarser k-mesh as a check (3 atoms, 8,092 k-points): 22 s on 4 vCPUs (Intel Xeon).", "r²SCAN single point (3 atoms, 4,508 k-points): 28 s on 4 vCPUs (Intel Xeon).", "Together these used 13 vCPU-minutes."]}}